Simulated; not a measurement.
{"formula": "Au2(SeO3)2(SeO4)", "space_group": "Cmc2_1", "property": "self-trapping of a carrier as a small polaron", "of": {"carrier": "electron"}, "method": {"name": "r²SCAN+rVV10 supercell at one k-point, searched from several distortions in PBEsol, with the carrier's self-interaction avoided by taking its energy from an orbital of the distorted, neutral cell and its forces from a run with a twentieth of it, and corrected for the cell's size", "program": "VASP 6.6.1, with our DFT code for the permittivities, and pydefect 0.10.1 for the correction", "known_error": "In 34 cases in oxides and halides, of which only three were free holes, it agreed with measurement on whether a carrier traps itself."}, "notes": ["The supercell has 90 atoms, and its images lie 10.4 Å apart. In that cell, at one mean-value k-point, away from Γ, VASP relaxed two starting distortions with PBEsol, and then with r²SCAN+rVV10 the lowest that stayed localised. In r²SCAN+rVV10, at that k-point, the undistorted cell's lowest empty orbital is 52% on Au, 39% on O and 9% on Se, counting only what lies within spheres about the atoms, which would miss much of it if it is s-like. The electron's level is the energy of the lowest empty orbital of the distorted, neutral cell.", "A starting distortion around a single atom was calculated for Au, and for no other element.", "The values leave out spin–orbit coupling.", "The remaining notes are on the crystal's structure and ground state.", "In our tests on compounds of Rh, Ir, Pd, Pt or Au with oxygen or a halogen, the gap in r²SCAN+rVV10 was typically 30 to 50% narrower than HSE06's, which may itself be too wide."], "structure": {"cell": {"a": 16.738, "b": 6.293, "c": 8.269}, "sites": [["Au", "8b", 0.1597, 0.0324, 0], ["Se", "4a", 0, 0.1351, 0.6558], ["Se", "8b", 0.1605, 0.4587, 0.3785], ["O", "4a", 0, 0.2349, 0.476], ["O", "4a", 0, 0.2897, 0.8111], ["O", "8b", 0.0793, 0.0362, 0.1783], ["O", "8b", 0.1533, 0.3461, 0.0219], ["O", "8b", 0.1698, 0.2776, 0.535], ["O", "8b", 0.2402, 0.0287, 0.8212]], "relaxed_in": "r²SCAN+rVV10", "starting_structure": "a measured one from the Crystallography Open Database"}, "values": {"trapping_energy_eV": 0.0}, "ground_state": {"method": "r²SCAN+rVV10", "program": "our DFT code", "energy_above_hull_meV_per_atom": 8, "magnetic_order": "none"}, "notes_on_the_results": {"notes": ["A localised electron is only metastable, and costs 0.18 eV more than a free one at the conduction-band bottom. So the trapping energy is given as 0. Its level lies 0.40 eV below that edge, and the distortion costs 0.58 eV.", "43% of its orbital is on one Au, with 35% in all on four O nearby. The Au's 4 bonds to O, of 1.99 Å, lengthen by between 0.07 and 0.12 Å.", "These energies already include pydefect's correction for the cell's small size, mostly for the ions' polarisation beyond it. It lowers the electron's energy by 0.13 eV and deepens its level by 0.26 eV, but those parts depend on the supercell, and only the totals belong to the crystal. The correction uses a high-frequency permittivity of 3.4 to 5.4 by axis, and a static permittivity of 4.3 to 8.4 by axis."]}, "run_times": {"this_property": ["Our DFT code, r²SCAN single point (30 atoms, 24 k-points): 29 s on 4 vCPUs (AMD EPYC).", "Our DFT code, r²SCAN single point (30 atoms, 96 k-points): 18 s on 16 vCPUs (AMD EPYC).", "Our DFT code, r²SCAN single point with band energies (30 atoms, 24 k-points, bands at 49 k-points): 26 s on 16 vCPUs (AMD EPYC).", "Our DFT code, r²SCAN single point with band energies (30 atoms, 24 k-points, bands at 8 k-points): 30 s on 4 vCPUs (AMD EPYC).", "Our DFT code, r²SCAN DFPT Γ-point phonons, permittivity and Born charges with their ground state (30 atoms, 48 k-points, further k-points of its own for the field's response): 12 s on one H100 GPU.", "pydefect, finite-size charge corrections, 3 runs: 3 to 5 s each on 4 vCPUs (Intel Xeon), summing to 13 s."]}}